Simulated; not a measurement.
{"material": "A free film of tetragonal (P4₂/nmc) HfO2 with (110) faces, 2 layers of cations thick, at its crystal's own lattice, with 2 × (O replaced by 2 F) on each face of the cell", "series": ["A free film of tetragonal (P4₂/nmc) HfO2 with (110) faces, 2 layers of cations thick, at its crystal's own lattice, with both faces ended alike. What changes is the ending.", "A free film of tetragonal (P4₂/nmc) HfO2 with (110) faces, at its crystal's own lattice, with 2 × (O replaced by 2 F) on each face of the cell. What changes is the thickness.", "A free film of HfO2 with faces that come from the fluorite cube's {100}, 2 layers of cations thick, at its crystal's own lattice, with 2 × (O replaced by 2 F) on each face of the cell. What changes is the phase and its face.", "A free film of a compound in the phase tetragonal (P4₂/nmc) with (110) faces, 2 layers of cations thick, at its crystal's own lattice, with 2 × (O replaced by 2 F) on each face of the cell. What changes is the compound."], "method": "Plane-wave PAW DFT in VASP 6.6.1, with static nuclei and a 600 eV cutoff, on a neutral periodic film of Hf4F8O4 with 14 Å of vacuum and a dipole correction. It was cut from the crystal's r²SCAN+rVV10 structure (indexed on a cell of 3.565, 3.565 and 5.157 Å at 90.0°, 90.0° and 90.0°), with a face of 5.042 × 5.157 Å at 90.0°. Energies are on a 2×2 k-mesh that is shifted off Γ. Levels are on a 2×2 one with Γ, which can miss a band's edge, and so are HSE06's energies, as differences from r²SCAN+rVV10's. One-shot HSE06 is HSE06's energy and levels on r²SCAN+rVV10's orbitals, without self-consistency. There is no vibrational energy, substrate or electrode. The learned potential PET-MAD, with an electrostatic term of ours, relaxed 519 arrangements of a face on 1 cut of the crystal, with the inside held, and then 12 whole films. It also relaxed 4 starts made from the forms that like films take at another thickness or strain, in a smaller cell or in a like compound. With steps from PET-MAD, r²SCAN+rVV10 relaxed 4 structures, and this is the lowest. The others ended +0.00, +0.00 and +0.34 eV from it. One that only DFT keeps may have little or no barrier against leaving its phase. No larger cell was searched, and no other phase unless this film or a like one fell into it. Every atom was free, with no symmetry. The other functionals' values are single points on that structure and on its crystal's. By our own marks, a film keeps its phase if at most a twentieth of its middle layers' bonds break, as few are new, and as vectors they lie within 0.3 Å of the crystal's on average, and keep 40% of the differences between their lengths. A bond that moves by over 1.2 Å counts as broken.", "known_errors": ["We have no measured energy for this sort of ending.", "The crystals' ionisation energies in HSE06, one-shot or self-consistent, against 9 from photoemission on oxides and GaN: 7% off on average (our mark is 10%), and 3 are too large in size; the changes between them are 71% off (mark 50%), and 24 of 27 go the right way. This missed our marks.", "A search with twice the effort, from another seed, found a lower form, by over 0.02 J/m², in 3 of 34 films with an ending or moved ions that keep their phase. The largest gain was 0.09 J/m², or 8% of their mean surface energy.", "The records give the forms so found, but a film with no such start may have missed as much.", "In PBEsol, Quantum ESPRESSO's energies for each area differ from VASP's by 1.1% on average, in 82 of our bare films.", "On average over the 348 of our bare HfO2 films that had both, one-shot HSE06 differs from self-consistent HSE06 by 0.3% in the energy for each area, +0.05 eV (+0.6%) in the ionisation energy and +0.13 eV (+2.5%) in the gap.", "Another code, our DFT code, with its own PAW files, puts the polar, antipolar and tetragonal crystals' r²SCAN+rVV10 energies over the monoclinic's within 2.1 meV per cation of VASP's, and within 3.5%."], "doubts": ["Some of these results are doubtful; see the notes after them."], "thickness_at_the_crystal's_density_nm": 0.5, "r²SCAN+rVV10_phase": "Of the 16 bonds that its middle has as cut, it has broken 4, and it has made 0 new. As vectors they lie 0.70 Å from the crystal's, and have 251% of the differences between their lengths. The coordination there is 6.9. So it has left its phase, as it was cut.", "energies": {"about": "The film's energy over that of its crystal and the gases, for the area of its two faces, so it's their mean. The cell takes up 8 HF and gives off 4 H2O, as free molecules at 0 K.", "excess_energy_J_per_m2": {"r²SCAN+rVV10": -1.543, "r²SCAN": -1.688, "PBEsol": -1.424, "LDA": -1.595, "one-shot HSE06": -1.544, "HSE06": -1.546}, "the_compound's_usual_phase": "monoclinic (P2₁/c)", "the_film's_energy_over_that_phase's_crystal_and_the_gases_meV_per_cation": {"r²SCAN+rVV10": -1124.0, "r²SCAN": -1222.5, "PBEsol": -1020.8, "LDA": -1179.8, "one-shot HSE06": -1097.2, "HSE06": -1099.6}, "its_own_crystal's_part_of_that_meV_per_cation": {"r²SCAN+rVV10": 127.8, "r²SCAN": 147.5, "PBEsol": 134.8, "LDA": 114.6, "one-shot HSE06": 155.5, "HSE06": 154.7}, "coverage": "7.69 × (O replaced by 2 F) per nm²", "energy_of_the_change_from_the_bare_film_eV": {"for": "each (O replaced by 2 F)", "r²SCAN+rVV10": -3.838, "r²SCAN": -3.755, "PBEsol": -3.399, "LDA": -3.765, "one-shot HSE06": -3.535, "HSE06": -3.529, "methods_agree_on_the_sign": "yes"}}, "r²SCAN+rVV10_stress": {"about": "The film's stress beyond its crystal's, as the mean of its two faces. It's positive where a face would shrink, and x is along the cell's first axis.", "excess_stress_N_per_m": {"xx": -0.72, "yy": -2.49, "xy": 0.0}}, "levels_eV": {"the_top's_vacuum_over_the_bottom's": {"r²SCAN+rVV10": 0.0, "r²SCAN": 0.0, "PBEsol": 0.0, "LDA": 0.0, "HSE06": 0.0}, "about_the_edges": "Against the vacuum beside each face. The film's own edges are its last filled and first empty levels, wherever in the film they lie.", "the_film's_own_edges": {"r²SCAN+rVV10": {"top": {"ionisation_energy": 7.76, "electron_affinity": 2.6}, "bottom": {"ionisation_energy": 7.76, "electron_affinity": 2.6}, "gap": 5.16}, "one-shot HSE06": {"top": {"ionisation_energy": 8.52, "electron_affinity": 2.05}, "bottom": {"ionisation_energy": 8.52, "electron_affinity": 2.06}, "gap": 6.46}, "HSE06": {"top": {"ionisation_energy": 8.56, "electron_affinity": 2.19}, "bottom": {"ionisation_energy": 8.56, "electron_affinity": 2.19}, "gap": 6.37}}}, "r²SCAN+rVV10_structure": {"about": "Coordinations are Hoppe's effective ones, with their weighted bond lengths. An anion's charge is Bader's, with its hydrogens'. A face's anions are those down to 1.2 Å under its outer layer of cations.", "space_group_within_0.05_A": "P2_1/c", "its_cut_leaves_two_like_faces": true, "the_crystal": {"coordination": 6.8, "bond_A": 2.143, "bader_charge_e": 2.67, "anions": ["8 O on 4 cations at 2.21 Å, -1.33 e"]}, "layers_of_cations_from_the_top": {"coordination": [6.9, 6.9], "bond_A": [2.077, 2.077], "bader_charge_e": [2.76, 2.76]}, "spacings_between_them_A": [2.809], "their_changes_from_the_crystal's_percent": [11.4], "each_face's_anions_and_any_foreign_ones_inside": {"top": ["4 F on 2 cations at 2.10 Å, -0.74 e", "2 O on 3 cations at 2.06 Å, -1.28 e"], "bottom": ["4 F on 2 cations at 2.10 Å, -0.74 e", "2 O on 3 cations at 2.06 Å, -1.28 e"]}, "cell_A": [[5.042, 0.0, 0.0], [0.0, 5.157, 0.0], [0.0, 0.0, 19.3]], "fractional_positions": {"F": "0.2005 0.7898 0.6361; 0.3018 0.2898 0.6360; 0.7142 0.8830 0.6103; 0.7881 0.3831 0.6103; 0.2141 0.1204 0.3897; 0.2877 0.6205 0.3897; 0.7004 0.2134 0.3640; 0.8014 0.7134 0.3639", "Hf": "0.0392 0.0873 0.5728; 0.4629 0.5873 0.5728; 0.5392 0.9160 0.4272; 0.9628 0.4160 0.4272", "O": "0.3068 0.8942 0.5145; 0.1953 0.3942 0.5145; 0.8067 0.1092 0.4855; 0.6952 0.6091 0.4855"}}, "notes_on_the_results": {"doubts": ["This film has left the phase that it was cut from, so its values are those of what it became, and its energy for each area isn't that phase's surface energy. ", "The bare film keeps this phase only while its symmetry is held, and the ending's energy counts from that held film."]}, "run_times": ["a crystal's r²SCAN+rVV10 relaxation in VASP, with steps from PET-MAD, 6 runs (12 atoms): 264 to 519 s each on 8 vCPUs (AMD EPYC).", "a search of the faces with the learned potential PET-MAD, 5 runs (12 to 16 atoms): 59 to 252 s each on 16 vCPUs (AMD EPYC, Intel Xeon).", "a film's r²SCAN+rVV10 relaxation in VASP, with steps from PET-MAD, 10 runs (12 to 16 atoms): 204 to 1,784 s each on 8 vCPUs (AMD EPYC, Intel Xeon).", "relaxations with the learned potential PET-MAD, 3 runs (12 to 16 atoms): 32 to 41 s each on 8 vCPUs (AMD EPYC).", "a film's single points in VASP, in r²SCAN+rVV10, r²SCAN, PBEsol and the LDA, with Bader's charges by critic2, 2 runs (12 to 16 atoms): 200 to 322 s each on 8 vCPUs (AMD EPYC).", "a film's one-shot HSE06 single point in VASP, after one in r²SCAN+rVV10, 2 runs (12 to 16 atoms): 88 to 144 s each on 16 vCPUs (AMD EPYC).", "a film's HSE06 single point in VASP, after one in r²SCAN+rVV10, 2 runs (12 to 16 atoms): 290 to 537 s each on 16 vCPUs (AMD EPYC).", "a crystal's single points in VASP, in r²SCAN+rVV10, r²SCAN, PBEsol and the LDA, with Bader's charges by critic2, 2 runs (12 atoms): 212 to 288 s each on 8 vCPUs (AMD EPYC).", "a crystal's one-shot HSE06 single point in VASP, after one in r²SCAN+rVV10, 3 runs (12 atoms): 132 to 157 s each on 8 vCPUs (AMD EPYC).", "a crystal's HSE06 single point in VASP, after one in r²SCAN+rVV10 (12 atoms): 391 s on 16 vCPUs (Intel Xeon).", "a crystal's HSE06 single point in VASP, after one in r²SCAN+rVV10, 2 runs (12 atoms): 583 to 947 s each on 32 vCPUs (AMD EPYC).", "a crystal's r²SCAN+rVV10 relaxation in VASP, with steps from PET-MAD, 3 runs (12 to 24 atoms): 415 to 482 s each on 16 vCPUs (AMD EPYC).", "a crystal's single points in VASP, in r²SCAN+rVV10, r²SCAN, PBEsol and the LDA, with Bader's charges by critic2 (12 atoms): 176 s on 16 vCPUs (AMD EPYC).", "a molecule's r²SCAN+rVV10 relaxation in VASP, and its single points in the other functionals, 2 runs (2 to 3 atoms): 457 to 496 s each on 16 vCPUs (AMD EPYC)."]}